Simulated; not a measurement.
{"formula": "Bi12GeO20", "space_group": "I23", "property": "surface energy and band edges", "of": {"face": "(3 1 0)", "termination": "Bi (out of Bi2O3), with half a plane of O at 0.33 Å, 3 O at 1.21 Å, half a plane of O at 1.37 Å, O at 1.66 Å, BiO3 (out of Bi2O3) at 1.80 Å and BiO at 2.00 Å beneath it as cut"}, "method": {"name": "r²SCAN on a slab, with HSE06 for the band edges that are marked so", "program": "dft", "known_error": "In our tests on ten faces, ionisation energies were on average 0.4 eV off in HSE06 and 0.8 in r²SCAN, and up to 1.1 and 1.7 too low (MgO), and seven faces' affinities 0.3 and 0.4 eV off on average, and up to 0.9 and 1.2; the surface energy is untested."}, "notes": ["The cut isn't flat, but goes round some atoms.", "The cut breaks 12.2 Bi–O (2.08 to 2.64 Å) bonds per nm², for the two new faces together.", "The slab is bare and stoichiometric. A learned potential (PET-OMat) chose its cut and starting positions, from which r²SCAN relaxed it, with its middle held. A reconstruction may have been missed.", "The remaining notes are on the crystal's structure and ground state.", "With spin–orbit coupling a gap in r²SCAN is usually too narrow, so it needn't be nearer the real one than the gap without."], "caution": "The crystal's structure or ground state is in some doubt; see the notes after the results.", "values": {"surface_energy_J_per_m2": 0.57, "ionisation_energy_eV": 5.35, "electron_affinity_eV": 2.41, "ionisation_energy_hse06_eV": 5.81, "electron_affinity_hse06_eV": 2.18, "gap_at_face_eV": 2.94, "tensile_surface_stress_averaged_over_directions_N_per_m": 0.2, "outer_atoms_move_out_from_slab_middle_A": {"Bi": -0.09}}, "structure": {"cell": {"a": 10.191}, "sites": [["Bi", "24f", 0.0165, 0.1762, 0.6813], ["Ge", "2a", 0, 0, 0], ["O", "8c", 0.1004, 0.1004, 0.1004], ["O", "8c", 0.3049, 0.3049, 0.3049], ["O", "24f", 0.0127, 0.3663, 0.2514]], "relaxed_in": "r²SCAN", "starting_structure": "a measured one from the Crystallography Open Database", "slab": {"atoms": 198, "thickness_A": 19.3, "surface_cell": {"a": 10.19, "b": 16.9, "gamma": 107.5}}}, "ground_state": {"method": "r²SCAN", "program": "dft", "energy_above_hull_meV_per_atom": 0, "magnetic_order": "none"}, "notes_on_the_results": {"notes": ["The values leave out spin–orbit coupling, which takes the crystal's gap from 2.94 to 2.62 eV, and can move both band edges.", "The remaining notes are on the crystal's structure and ground state.", "The ground state's band edges weren't searched for again with spin–orbit coupling, so its gap with that may be too wide.", "Without spin–orbit coupling, a wide gap in r²SCAN of an oxide of Bi is typically within about 10% of the measured edge of absorption."]}, "run_times": {"this_property": ["The learned potential PET-OMat, first guess at the structure, which DFT may not use (33 atoms): 11 s on 4 vCPUs (AMD EPYC).", "The learned potential PET-OMat, screening and relaxations of candidate slabs, 5 runs: from 9 s (at most 128 atoms) to 9.4 min (at most 200 atoms, 5 faces) on 16 vCPUs, summing to 21 min.", "r²SCAN relaxation in a fixed cell, 8 runs (cell with vacuum): from 33 s (66 atoms, 4 k-points, 7 steps) to 2.7 min (198 atoms, 2 k-points, 7 steps) on 16 vCPUs (AMD EPYC), summing to 13 min.", "r²SCAN single point, 12 runs (cell with vacuum): from 18 s (66 atoms, 4 k-points) to 2.2 min (198 atoms, 4 k-points) on 16 vCPUs, summing to 11 min.", "r²SCAN single point, 3 runs (33 atoms): from 48 s (20 k-points) to 88 s (36 k-points) on 4 vCPUs (AMD EPYC), summing to 3.3 min.", "r²SCAN single point with band energies, 4 runs (cell with vacuum): from 2.0 min (99 atoms, 9 k-points, bands at 13 k-points) to 7.2 min (198 atoms, 4 k-points, bands at 10 k-points) on 16 vCPUs (AMD EPYC), summing to 16 min.", "r²SCAN single point with band energies (33 atoms, 3×3×3 k-mesh, bands at 1 k-point): 21 s on 4 vCPUs (AMD EPYC).", "HSE06 single point with band energies (33 atoms, 3×3×3 k-mesh, bands at 2 k-points): 2.2 min on 16 vCPUs (Intel Xeon).", "HSE06 single point, 2 runs (cell with vacuum): 42 min (99 atoms, 4 k-points) and 66 min (132 atoms, 2 k-points) on 32 vCPUs (Intel Xeon).", "HSE06 single point (66 atoms, 4 k-points, cell with vacuum): 29 min on 16 vCPUs (AMD EPYC).", "Together these used 82 vCPU-hours.", "These runs were for 4 cuts of its faces together."]}}